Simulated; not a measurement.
{"formula": "ZnCr2S4", "space_group": "Fd-3m", "property": "the optical frequencies, with the atoms that move in each", "method": {"name": "lattice dynamics at Γ, starting from the crystal as relaxed in r²SCAN+D4", "program": "our DFT code", "run_in": "r²SCAN+D4", "as_run": ["Our DFT code calculated the vibrations at Γ from displacements in r²SCAN+D4, for the relaxed crystal, in its magnetic order."], "in_general": "The harmonic frequencies at the zone centre of the primitive cell are calculated in the ground state's own method and magnetic order, for a metal or an insulator. They leave out the longitudinal shift, anharmonicity and the rest of the zone, so they can't show that a crystal is stable. Against 15 or more crystals' measurements, r²SCAN's and HSE06's highest frequency was typically 2 or 3% off, more if soft. Our DFT code gives the force constants, or VASP the forces on displaced atoms, from which our own scripts take them. The scripts impose the crystal's symmetry and the acoustic sum rule, and find the modes."}, "notes": ["Our DFT code calculated the vibrations at Γ from displacements in r²SCAN+D4, for the relaxed crystal, in its magnetic order."], "values": {"lowest_optical_vibration_at_Γ_in_cm⁻¹": 131, "highest_vibration_at_Γ_without_the_longitudinal_shift_in_cm⁻¹": 393}, "structure": {"origin_choice": 2, "cell": {"a": 9.961}, "sites": [["Zn", "8a", 0.125, 0.125, 0.125], ["Cr", "16d", 0.5, 0.5, 0.5], ["S", "32e", 0.2594, 0.2594, 0.2594]], "relaxed_in": "r²SCAN+D4", "starting_structure": "a measured one from the Crystallography Open Database"}, "notes_on_the_results": {"notes": ["Optical vibrations at Γ in cm⁻¹, each with the element that has the largest share of its kinetic energy: 131 (×3, 53% Zn), 134 (×3, 87% Zn), 140 (×3, 58% Cr), 213 (×2, 76% Cr), 248 (×3, 100% S), 258 (×3, 51% Cr), 261 (×2, 100% S), 296 (×3, 95% S), 311 (×3, 58% S), 313 (77% Cr), 316 (×2, 76% S), 334 (×3, 53% Cr), 352 (×3, 93% S), 377 (×3, 62% S), 386 (77% S), 393 (100% S). In a polar crystal these are the transverse frequencies.", "Each element's frequency in cm⁻¹, if one of its atoms moved in every primitive cell, all in step, with the other atoms held, as a root mean square over sites and directions: Zn 168, Cr 263 and S 293. The root mean square of all the frequencies at Γ, with the three acoustic ones as zero, is 270 cm⁻¹."]}, "run_times": {"this_calculation": ["Our DFT code, r²SCAN+D4 finite-difference Γ-point phonons with their ground state (14 atoms, 5×5×5 k-mesh, spin-polarised): 45 s on 16 vCPUs (AMD EPYC)."]}}